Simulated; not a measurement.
{"formula": "Ir4Si5", "space_group": "P2_1/m", "property": "lattice thermal conductivity", "of": {"temperature_K": 600}, "method": {"name": "the phonons' Boltzmann equation with three-phonon, four-phonon and isotope scattering but none by electrons, and wave-like tunnelling between branches, on forces from r²SCAN", "program": "The DFT code, phono3py 4.13 and FourPhonon 1.3, with our own scripts for the force constants", "known_error": "In our test on six metals, against the lattice's part in published calculations that have the electrons' scattering, three came within 15% and three were about 2 to 4 times too high, and four carbides and nitrides that we checked for their high values were 4 to 9 times too high."}, "notes": ["The conductivity is a mean over directions, for the perfect lattice as it is at 0 K, whether or not that survives to this temperature.", "The force constants were fitted to the forces in 78 randomly displaced supercells, without the long-range forces of Born charges, which need a gap.", "In r²SCAN the crystal has no gap, or one of under 0.1 eV. Heat that electrons carry, which is most of a good metal's, is left out, and so is their scattering of phonons. In our test, InAs, InSb and black phosphorus, whose calculated gaps are under 0.1 eV, came within 13% of their measured conductivities. Cu, TiC and θ-TaN came within 15% of the lattice's part in published calculations that have that scattering, but W was 4 times as high. Al was about 2 to 3.5 times as high as published even without it. TiN, HfN, TaC and NbC, which were checked for their high values, were 4 to 9 times as high as published lattice parts.", "The strongest bonds set the cubic forces' share, which says little of a loosely held atom.", "The carriers' medians are weighted by the heat that each mode carries, and that of the free path needn't be the product of the other two. These medians follow whichever modes still carry the heat, so more scattering can raise them.", "Branches are counted from the lowest at each wavevector.", "The phonons' mesh has 351 wavevectors, and a listed mode's share of the heat is that of all its equivalent wavevectors together. The modes nearest Γ also stand for the longer waves that the mesh misses, so their shares, and those of the lowest frequencies, depend on the mesh.", "Tunnelling between branches is in the conductivity, and is left out of the shares of the heat and of the medians.", "The grains' walls are taken to scatter every phonon. The values by axis within one grain have the bulk crystal's tunnelling.", "An element's sites are numbered in the order in which the structure lists them.", "The heat capacity and the diffusivity too are the vibrations' alone.", "The supercells' electrons are smeared by 0.2 eV, which weakens any anomaly that comes from the Fermi surface.", "Wavevectors q are in the reciprocal axes of the conventional cell.", "The values leave out spin–orbit coupling."], "caution": "The crystal's structure or ground state is in some doubt; see the notes after the results.", "structure": {"cell": {"a": 5.912, "b": 3.622, "c": 12.376, "beta": 100.14}, "sites": [["Ir", "2e", 0.1043, 0.25, 0.2733], ["Ir", "2e", 0.2177, 0.25, 0.0489], ["Ir", "2e", 0.2948, 0.25, 0.7306], ["Ir", "2e", 0.2995, 0.25, 0.5009], ["Si", "2e", 0.0296, 0.25, 0.8583], ["Si", "2e", 0.4677, 0.25, 0.2246], ["Si", "2e", 0.4944, 0.25, 0.922], ["Si", "2e", 0.6438, 0.25, 0.6371], ["Si", "2e", 0.8917, 0.25, 0.4256]], "relaxed_in": "r²SCAN", "starting_structure": "a calculated one from the Materials Project"}, "values": {"conductivity_W_per_m_K": 3.8, "conductivity_by_axis_W_per_m_K": {"a": 4.2, "b": 3.5, "c": 3.8}, "isotopically_pure_conductivity_W_per_m_K": 3.8, "conductivity_in_100_nm_grains_W_per_m_K": 2.9, "conductivity_by_axis_within_one_100_nm_grain_W_per_m_K": {"a": 3.1, "b": 2.7, "c": 2.8}, "frequency_below_which_heat_is_carried_in_100_nm_grains_cm-1": {"50%": 71, "90%": 146}, "percent_of_heat_by_the_lowest_three_branches_in_100_nm_grains": 47, "lattice_thermal_diffusivity_mm2_per_s": 1.4, "isochoric_heat_capacity_MJ_per_m3_K": 2.75, "heat_carriers": {"median_free_path_nm": 23, "median_speed_km_per_s": 2.5, "median_lifetime_ps": 9.1, "percent_of_heat_capacity_that_carries_half_the_heat": 0.86}, "frequency_below_which_heat_is_carried_cm-1": {"50%": 60, "90%": 136}, "percent_of_heat_by_frequency_cm-1": {"0 to 40": 28, "40 to 60": 23, "60 to 80": 18, "80 to 100": 9, "100 to 120": 8, "120 to 140": 6, "140 to 160": 3, "160 to 180": 1, "over 180": 4}, "percent_of_heat_by_branch": {"1": 20, "2": 19, "3": 15, "4": 7, "5": 10, "6": 2, "7 to 54": 27}, "modes_that_carry_the_most_heat": [{"branch": 3, "at": "q = (1/9, 0, 0)", "equivalent_wavevectors": 2, "frequency_cm-1": 34, "speed_km_per_s": 5.2, "lifetime_ps": 37, "percent_of_heat": 3.6}, {"branch": 5, "at": "q = (0, 0, 1/3)", "equivalent_wavevectors": 2, "frequency_cm-1": 55, "speed_km_per_s": 5.4, "lifetime_ps": 20, "percent_of_heat": 3.5}, {"branch": 3, "at": "q = (0, 1/13, 0)", "equivalent_wavevectors": 2, "frequency_cm-1": 36, "speed_km_per_s": 4.8, "lifetime_ps": 31, "percent_of_heat": 3.1}, {"branch": 5, "at": "q = (0, 1/13, 1/3)", "equivalent_wavevectors": 4, "frequency_cm-1": 62, "speed_km_per_s": 4.9, "lifetime_ps": 12, "percent_of_heat": 2.5}, {"branch": 3, "at": "q = (1/9, 1/13, 0)", "equivalent_wavevectors": 4, "frequency_cm-1": 51, "speed_km_per_s": 4.7, "lifetime_ps": 13, "percent_of_heat": 2.1}, {"branch": 4, "at": "q = (1/9, 0, −1/3)", "equivalent_wavevectors": 2, "frequency_cm-1": 56, "speed_km_per_s": 4.9, "lifetime_ps": 15, "percent_of_heat": 1.9}, {"branch": 2, "at": "q = (1/9, 0, 0)", "equivalent_wavevectors": 2, "frequency_cm-1": 20, "speed_km_per_s": 3.2, "lifetime_ps": 50, "percent_of_heat": 1.8}, {"branch": 1, "at": "q = (1/9, 0, 0)", "equivalent_wavevectors": 2, "frequency_cm-1": 20, "speed_km_per_s": 3.1, "lifetime_ps": 44, "percent_of_heat": 1.6}], "heat_capacity_weighted_anharmonic_linewidth_percent_of_frequency": 2.5, "cubic_forces_at_classical_thermal_displacements_percent_of_harmonic": 20, "four_phonon_percent_of_heat_carrying_phonons_scattering": 9, "tunnelling_percent_of_conductivity": 8}, "ground_state": {"method": "r²SCAN", "program": "dft", "energy_above_hull_meV_per_atom": 0, "magnetic_order": "none"}, "notes_on_the_results": {"notes": ["The conductivity would be 10% higher without four-phonon scattering, and 1% lower in the relaxation-time approximation.", "Our own correction for the longest sound waves, which phono3py's mesh samples poorly, gives 14% of the conductivity.", "Tunnelling isn't calculated again for the mean values without four-phonon scattering, with one isotope of each element and in grains, but is held at 0.29 W/(m K).", "By the fitted force constants, the lowest optical mode at Γ is 60 cm⁻¹, moving the atoms mostly along b, with 91% of its kinetic energy on Ir (64% on Ir4 and 18% on Ir2); and the lowest mode of the waves that double the cell, at q = (0, 0, 1/2), is 36 cm⁻¹, moving the atoms mostly along b, with 86% of its kinetic energy on Ir (45% on Ir4 and 23% on Ir1) and 14% on Si. Under 40 cm⁻¹ the fit can be off by tens of cm⁻¹, and can hide a weak instability.", "A separate calculation of its harmonic spectrum, by frozen waves, found no imaginary mode at its own wavevectors.", "The remaining notes are on the crystal's structure and ground state.", "Learned potentials relaxed some other structures of this formula and put them higher, and DFT didn't calculate them, so one may still be lower."]}, "run_times": {"this_property": ["Drawing of randomly displaced supercells: 2 s on 4 vCPUs (AMD EPYC).", "r²SCAN single point, 82 runs: from 21 s (54 atoms, 24 k-points) to 2.3 min (90 atoms, 36 k-points) on 16 vCPUs, summing to 56 min.", "phono3py and FourPhonon, phonon Boltzmann transport with three-phonon scattering and randomly sampled four-phonon processes, after a fit of force constants to given forces (18 atoms, 351 three-phonon q-points): 4.1 min on 16 vCPUs (AMD EPYC).", "Together these used 16 vCPU-hours."]}}